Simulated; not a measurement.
{"formula": "K4Zr5O12", "space_group": "P-3m1", "property": "band gap", "method": {"name": "HSE06, without phonons or spin–orbit coupling, but for the values that name the coupling", "program": "dft"}, "values": {"band_gap_eV": 4.64, "gap_type": "direct", "valence_top_at": "Γ", "conduction_bottom_at": "Γ", "least_direct_gap_eV": 4.64, "band_gap_with_spin_orbit_eV": 4.64}, "structure": {"cell": {"a": 5.829, "c": 10.462}, "sites": [["K", "2c", 0, 0, 0.3213], ["K", "2d", "1/3", "2/3", 0.1127], ["Zr", "1a", 0, 0, 0], ["Zr", "2d", "1/3", "2/3", 0.4759], ["Zr", "2d", "1/3", "2/3", 0.7836], ["O", "6i", 0.165, 0.835, 0.8785], ["O", "6i", 0.4905, 0.5095, 0.6226]], "relaxed_in": "r²SCAN", "starting_structure": "a measured one from the Crystallography Open Database"}, "ground_state": {"method": "r²SCAN", "program": "dft", "energy_above_hull_meV_per_atom": 0, "band_gap_eV": 3.69, "magnetic_order": "none"}, "notes_on_the_results": {"notes": ["Spin–orbit coupling doesn't change the gap in r²SCAN on this structure, and so is taken not to change HSE06's."], "on_the_method": {"known_error": "In our tests on crystals other than halides to which it gave 4 to 6 eV, HSE06 missed 14 measured band gaps by 0.4 eV on average, nearly always too narrow, and 28 edges of absorption by as much, either way."}}, "run_times": {"this_property": ["HSE06 single point with band energies (21 atoms, 36 k-points, bands at 2 k-points): 34 s on 16 vCPUs (AMD EPYC).", "r²SCAN+SOC single point with band energies (21 atoms, 36 k-points, with a search for the band edges over many further k-points): 15 s on 16 vCPUs (AMD EPYC).", "Together these used 13 vCPU-minutes.", "Of these, the runs added for a study of the band edges with spin–orbit coupling (methods run: r²SCAN+SOC) used 4.0 vCPU-minutes.", "A calculation may also rest on runs that weren't added for it."]}}